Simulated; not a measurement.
{"formula": "Ca2FeNpO6", "space_group": "P-1", "property": "relaxed structure and formation energy", "method": {"name": "r²SCAN+U (U = 2.5 eV on Fe)", "program": "dft", "known_error": "On oxides and halides with a U in our tests, it missed measured formation enthalpies by 0.03 eV per atom and volumes by 1% on average."}, "notes": ["A learned potential took the relaxation's first steps, and DFT finished it. No distortion of lower symmetry was looked for, except any that an order of spins or orbitals brings, so the crystal may be unstable against one.", "The values with spin–orbit coupling rest on a further run, with no atom moved and the spins started along c. All the others leave it out. With Pa to Cm we haven't tested the coupling's effect on the formation energy against measurement, and it can differ much between functionals and between programs.", "The hull is built from a list of measured and predicted phases of these elements, in the same method. Most of those were relaxed by a learned potential and then loosely by DFT, which in a few left the potential's cell as it was.", "The energies of the metals with a U, and of O₂, F₂ and Cl₂, each have a shift that is fitted to measured formation enthalpies.", "A label such as O1 counts that element's sites, in the structure's order.", "The formation energy is relative to fcc Ca, Fe's fitted energy, α-Np and O₂'s fitted energy.", "Our list of phases has no other structure of this formula, so none was compared.", "A partly filled 5f shell has several states in r²SCAN, and a calculation can end in one that is up to 0.1 eV per atom above the lowest, with another gap and another ranking of the magnetic orders.", "The moments on neptunium are the spins alone, without the orbital moment, which opposes the spin and is usually as large or larger. The real moments on neptunium, and their order, may be quite different, or they may vanish.", "Neptunium has no stable isotope, so this crystal is radioactive.", "With spin–orbit coupling a gap in r²SCAN+U is usually too narrow, so it needn't be nearer the real one than the gap without.", "r²SCAN+U can choose the wrong magnetic order, or give one to a crystal that really has none.", "With a U, an order of the d orbitals can distort a crystal far more than it really does."], "caution": "Some of these results are doubtful; see the notes after them.", "values": {"formation_energy_eV_per_atom": -2.978, "energy_above_hull_meV_per_atom": 67, "band_gap_eV": 1.11, "gap_is_direct": false, "least_direct_gap_eV": 1.29, "density_g_per_cm3": 5.96, "volume_Å3_per_atom": 13.08, "magnetic_order": "ferromagnetic", "kind_of_order_is_decided_in_this_method": true, "net_moment_μB_per_formula_unit": 5.0, "formation_energy_with_spin_orbit_eV_per_atom": -3.007, "band_gap_with_spin_orbit_eV": 0.96, "dimensions_of_bonding": 3, "is_polar": false, "nearest_neighbours_Å": {"Fe–O": 1.99, "Np–O": 2.03, "Ca–O": 2.32}, "neighbours": {"Ca": "7 O (5 at 2.32 to 2.42 and 2 at 2.86 to 3.08 Å) [3 more O at 3.24 to 3.34 Å]", "Fe": "6 O (2 at 1.99, 2 at 2.15 and 2 at 2.26 Å) [FeO₆ octahedron, uneven bonds, angles 87 to 93°]", "Np": "6 O (2 at 2.03, 2 at 2.06 and 2 at 2.11 Å) [NpO₆ octahedron, angles 86 to 94°]", "O1": "1 Fe at 1.99 Å, 1 Np at 2.11 Å and 2 Ca at 2.39 and 2.41 Å", "O2": "1 Np at 2.06 Å, 1 Fe at 2.15 Å and 2 Ca at 2.41 and 2.42 Å", "O3": "1 Np at 2.03 Å, 1 Fe at 2.26 Å and 3 Ca (1 at 2.32, 1 at 2.86 and 1 at 3.08 Å)"}, "shortest_distances_of_other_pairs_Å": {"Ca–Fe": 3.31, "Ca–Np": 3.37, "Ca–Ca": 3.74, "Fe–Np": 3.96}, "lowest_mixture_of_other_formulas": [{"formula": "Ca3NpO6", "space_group": "R-3", "share_of_atoms": 0.5, "formation_energy_eV_per_atom": -3.419, "structure_is_by_analogy": true}, {"formula": "CaFe2O4", "space_group": "Pnma", "share_of_atoms": 0.35, "formation_energy_eV_per_atom": -2.192, "structure_is_from": "the Materials Project"}, {"formula": "NpO2", "space_group": "Fm-3m", "share_of_atoms": 0.15, "formation_energy_eV_per_atom": -3.787, "structure_is_from": "the Materials Project"}], "energy_above_that_mixture_meV_per_atom": 67}, "structure": {"cell": {"a": 5.605, "b": 5.66, "c": 5.684, "alpha": 91.38, "beta": 119.25, "gamma": 118.21}, "sites": [["Ca", "2i", 0.4934, 0.2158, 0.7559], ["Fe", "1a", 0, 0, 0], ["Np", "1g", 0, 0.5, 0.5], ["O", "2i", 0.1293, 0.8188, 0.822], ["O", "2i", 0.134, 0.8108, 0.3239], ["O", "2i", 0.4742, 0.6168, 0.7446]], "relaxed_in": "r²SCAN+U (U = 2.5 eV on Fe)", "before_relaxation": {"source": "a calculated one from the Alexandria database", "space_group": "R-3", "cell": {"a": 5.784, "c": 13.92}, "sites": [["Ca", "6c", 0, 0, 0.2281], ["Fe", "3a", 0, 0, 0], ["Np", "3b", 0, 0, 0.5], ["O", "18f", 0.0002, 0.4017, 0.2457]]}}, "notes_on_the_results": {"notes": ["The crystal's relaxation moved far from the starting structure.", "The crystal's relaxation began in space group R-3 with 10 atoms in the primitive cell, and didn't keep that symmetry.", "Through its 7 O, Ca shares edges with 4 Ca, 3 Fe and 3 Np, and corners with 2 Ca, 1 Fe and 1 Np. Through its 6 O, Fe shares edges with 6 Ca, and corners with 2 Ca and 6 Np. Through its 6 O, Np shares edges with 6 Ca, and corners with 2 Ca and 6 Fe.", "Occupations of the d shells' natural orbitals, out of 1 for each spin, with U = 2.5 eV on Fe: Fe, majority 1.00 × 2, 0.99, 0.98, 0.96 and minority 0.97, 0.15, 0.08, 0.04 × 2.", "The electrons with a U may settle in several states, and this is the lowest that a search found in this cell. The orbitals with a U have less symmetry than the starting structure, and the atoms were free to follow.", "The band gap runs from the top of the valence bands at a point near k = (0.26, −0.71, 0.24) in the minority spin to the bottom of the conduction bands at the zone-boundary point k = (0.5, 0, −0.5) in the other. The least direct gap within one spin lies at a point near k = (−0.59, 0.09, 0.11). r²SCAN puts the filled 5f levels of neptunium too high and the empty ones too low, so the real gap may be much wider than r²SCAN's, as it was by 1.5 to 2 eV in our tests of three dioxides. Here k is in the reciprocal axes of the conventional cell."]}, "run_times": {"relaxation_and_ground_state": ["The learned potential PET-OMat, first guess at the structure, which DFT may not use (10 atoms): 10 s on 4 vCPUs (AMD EPYC).", "r²SCAN+U single point, 20 runs: from 12 s (10 atoms, 48 k-points, light settings) to 7.2 min (10 atoms, 4×4×4 k-mesh, spin-polarised) on 4 vCPUs (Intel Xeon), summing to 30 min.", "r²SCAN+U single point, 5 runs (spin-polarised): from 17 s (10 atoms, 4×4×4 k-mesh) to 2.1 min (40 atoms, 16 k-points, light settings) on 16 vCPUs (Intel Xeon), summing to 5.2 min.", "r²SCAN+U search for the lowest filling of the orbitals, 4 runs (10 atoms, 3×3×3 k-mesh, spin-polarised, light settings): 48 s to 3.0 min each on 4 vCPUs (Intel Xeon), summing to 5.8 min.", "r²SCAN+U relaxation, 9 runs (spin-polarised): from 1.8 min (10 atoms, 4×4×4 k-mesh, 7 steps) to 11 min (10 atoms, 5×5×5 k-mesh, 34 steps) on 16 vCPUs (Intel Xeon), summing to 42 min.", "r²SCAN+U single point with band energies, 3 runs (10 atoms, 392 k-points, spin-polarised): from 38 s (bands at 30 k-points) to 77 s (bands at 73 k-points) on 16 vCPUs (Intel Xeon), summing to 2.9 min.", "r²SCAN+U single point with band energies (10 atoms, 48 k-points, bands at 16 k-points, spin-polarised): 44 s on 4 vCPUs (Intel Xeon).", "r²SCAN+U+SOC single point with band energies, 2 runs (10 atoms, 48 k-points): 58 s (bands at 16 k-points) and 3.0 min (with a search for the band edges over many further k-points) on 16 vCPUs (Intel Xeon).", "Together these used 17 vCPU-hours."]}}